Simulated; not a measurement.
{"formula": "Ta2C", "space_group": "Pbcn", "property": "relaxed structure and formation energy", "method": {"name": "r²SCAN", "program": "our DFT code", "known_error": "On alloys and other crystals with few anions or none in our tests, it missed measured formation enthalpies by 0.05 eV per atom and volumes by 1.5% on average. Its competing phases and elements may have used any of our builds. Put on one zero, their energies agreed within 0.13 meV per atom in nine of ten, but about one magnetic run in fifty ended in another state."}, "notes": ["A learned potential took the relaxation's first steps, and DFT finished it. No distortion of lower symmetry was looked for, except any that an order of spins or orbitals brings, so the crystal may be unstable against one.", "The values with spin–orbit coupling rest on a further run, with no atom moved. All the others leave it out. In our tests on six compounds, our DFT code and VASP differed by 0.01 eV per atom on average in the coupling's effect on the formation energy.", "The hull is built from a list of measured and predicted phases of these elements, in the same method. Most of those were relaxed by a learned potential and then loosely by DFT, which in a few left the potential's cell as it was.", "In our tests the cohesive energies of 22 transition metals missed by 0.4 eV per atom on average, and a compound carries its elements' errors in proportion.", "The states at the Fermi level are averaged over about 0.1 eV.", "The formation energy is relative to bcc Ta and graphite."], "structure": {"cell": {"a": 4.911, "b": 6.25, "c": 5.387}, "sites": [["Ta", "8d", 0.2432, 0.121, 0.0776], ["C", "4c", 0, 0.3803, 0.25]], "relaxed_in": "r²SCAN", "before_relaxation": {"source": "a calculated one from the Alexandria database", "space_group": "Pbcn", "cell": {"a": 4.939, "b": 6.275, "c": 5.41}, "sites": [["Ta", "8d", 0.2441, 0.1213, 0.0784], ["C", "4c", 0, 0.3793, 0.25]]}}, "values": {"formation_energy_eV_per_atom": -0.647, "energy_above_hull_meV_per_atom": 51, "cohesive_energy_eV_per_atom": 8.49, "band_gap_eV": 0.0, "states_at_fermi_level_per_eV_per_atom": 0.28, "unenhanced_sommerfeld_coefficient_mJ_per_K2_per_mol_of_atoms": 0.65, "density_g_per_cm3": 15.02, "volume_Å3_per_atom": 13.78, "magnetic_order": "none", "formation_energy_with_spin_orbit_eV_per_atom": -0.659, "band_gap_with_spin_orbit_eV": 0.0, "states_at_fermi_level_with_spin_orbit_per_eV_per_atom": 0.23, "dimensions_of_bonding": 3, "is_polar": false, "nearest_neighbours_Å": {"Ta–C": 2.17}, "neighbours": {"Ta": "3 C (2 at 2.17 and 1 at 2.22 Å) and 12 Ta at 2.95 to 3.14 Å", "C": "6 Ta (4 at 2.17 and 2 at 2.22 Å) [CTa₆ octahedron, angles 86 to 92°]"}, "lowest_mixture_of_other_formulas": [{"formula": "Ta3C2", "space_group": "R-3m", "share_of_atoms": 0.833, "formation_energy_eV_per_atom": -0.707, "structure_is_from": "Alexandria"}, {"formula": "Ta", "space_group": "P-42_1m", "share_of_atoms": 0.167, "formation_energy_eV_per_atom": -0.01, "lies_below_the_elements_reference": true, "structure_is_from": "the Materials Project"}], "energy_above_that_mixture_meV_per_atom": -56}, "measured": ["Measured on Ta2C (hexagonal L'3 type, P63/mmc): band gap 0 eV (a metal, no gap).", "Measured on Ta2C (hexagonal): band gap 0 eV (metallic, no gap).", "Measured on Ta2C (hexagonal): cohesive energy 8.58 eV per atom (atomization energy from thermochemical data at 298 K).", "Measured on Ta2C (hexagonal): density 15.1 g/cm³ (298 K).", "Measured on Ta2C (P-3m1): density 15.1 g/cm³ (298 K).", "Measured on Ta2C (α, hexagonal, P-3m1): formation enthalpy -197.6 kJ/mol, or -0.6827 eV/atom (298 K).", "Measured on Ta2C (cph metal sublattice): formation enthalpy -210 kJ/mol (298 K).", "Measured on Ta2C (P-3m1): volume 13.77 Å³/atom (293 K, diffraction)."], "notes_on_the_results": {"notes": ["Through its 3 C, Ta shares an edge with 1 Ta, and corners with 13 Ta (Ta–C–Ta 86 to 180°).", "The crystal lies 51 meV per atom above another structure of this formula, a measured one (COD 8101059) in space group P-3m1. That structure has a formation energy of −0.698 eV per atom and 13.8 Å³ per atom, and is listed with 3 atoms in its primitive cell. On its own mesh of k-points, that structure's gap is zero in r²SCAN.", "The relaxed crystal is itself among the listed phases, one built by analogy with a form of V₂C.", "No lower state came from starting with parallel spins.", "Its electrons could fill whole bands, but these overlap the next by at least 0.91 eV."]}, "run_times": {"relaxation_and_ground_state": ["The learned potential PET-MAD, first guess at the structure, which DFT may not use (12 atoms): 13 s on 4 vCPUs (AMD EPYC).", "Our DFT code, r²SCAN single point, 5 runs (12 atoms): from 8 s (200 k-points, light settings) to 17 s (500 k-points) on 4 vCPUs (AMD EPYC), summing to 67 s.", "Our DFT code, r²SCAN relaxation (12 atoms, 240 k-points, 5 steps): 8 s on 16 vCPUs (AMD EPYC).", "Our DFT code, r²SCAN single point with band energies (12 atoms, 256 k-points, bands at 250 k-points): 11 s on 16 vCPUs (AMD EPYC).", "Our DFT code, r²SCAN single point with density of states (12 atoms, 108 k-points, 864-point k-mesh for the density of states): 6 s on 16 vCPUs (AMD EPYC).", "Our DFT code, r²SCAN+SOC single point with density of states (12 atoms, 108 k-points, 864-point k-mesh for the density of states): 21 s on 16 vCPUs (AMD EPYC).", "Together these used 18 vCPU-minutes."]}}